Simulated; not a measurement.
{"formula": "KNaIn2Cl8", "space_group": "I-4", "property": "spin–orbit splittings at the band edges", "method": {"name": "r²SCAN with spin–orbit coupling", "program": "dft", "known_error": "In our tests on 11 semiconductors with no atom heavier than tellurium, r²SCAN's split-off energies were typically 5% under the measured ones (in Carrier and Wei, arXiv:cond-mat/0403409), while its gaps are usually too narrow, and its spin splittings have had only one test against measurement (Sakano et al., arXiv:1205.3005)."}, "notes": ["The bands, and so the gap, were made self-consistent with spin–orbit coupling, with no atom moved.", "The remaining notes are on the crystal's structure and ground state.", "The gap of a halide in r²SCAN+rVV10 is typically 25 to 35% too narrow, by our tests."], "values": {"r²SCAN_gap_without_the_coupling_eV": 3.98, "r²SCAN_gap_with_the_coupling_eV": 3.96, "valence_top_at": "Γ", "conduction_bottom_at": "Γ", "valence_spin_splitting_meV": 0, "valence_spin_splitting_coefficient_α_eV_Å": "under 0.05", "conduction_spin_splitting_meV": 0, "conduction_spin_splitting_coefficient_α_eV_Å": "under 0.05"}, "structure": {"cell": {"a": 6.656, "c": 14.691}, "sites": [["K", "2a", 0, 0, 0], ["Na", "2c", 0, 0.5, 0.25], ["In", "2b", 0, 0, 0.5], ["In", "2d", 0, 0.5, 0.75], ["Cl", "8g", 0.1653, 0.2498, 0.4106], ["Cl", "8g", 0.177, 0.7538, 0.8327]], "relaxed_in": "r²SCAN+rVV10", "starting_structure": "a calculated one from the Alexandria database"}, "ground_state": {"method": "r²SCAN+rVV10", "program": "dft", "energy_above_hull_meV_per_atom": 38, "magnetic_order": "none"}, "notes_on_the_results": {"notes": ["Without the coupling, neither edge is a threefold level that lies clear of the other bands, so no split-off energy is given.", "Spins at the valence edge: the band's two branches lie within 1 meV of each other. Near Γ they have no splitting that is linear in k, or one with a coefficient under 0.05 eV Å.", "Spins at the conduction edge: the band's two branches lie within 1 meV of each other. Near Γ they have no splitting that is linear in k, or one with a coefficient under 0.05 eV Å."]}, "run_times": {"this_property": ["r²SCAN single point, 2 runs (12 atoms): 9 s (32 k-points) and 18 s (128 k-points) on 4 vCPUs (Intel Xeon).", "r²SCAN single point with band energies, 2 runs (12 atoms, 32 k-points): 14 s (bands at 6 k-points) and 25 s (bands at 49 k-points) on 4 vCPUs (Intel Xeon).", "r²SCAN+SOC single point with band energies (12 atoms, 32 k-points, with a search for the band edges over many further k-points): 17 s on 16 vCPUs (AMD EPYC).", "Together these used 8.9 vCPU-minutes."]}}